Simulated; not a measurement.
{"material": "amorphous Si₈₁H₁₉ at 2.246 g/cm³", "family": "covalent amorphous films", "design": {"base": "Si", "second": "H", "second_percent": 19, "third": null, "third_percent": 0, "fourth": null, "fourth_percent": 0, "packing": 100}, "nominal_atomic_percent": {"H": 19.0, "Si": 81.0}, "method": "One cell of this glass, which learned potentials quenched from the melt and DFT then relaxed. One cell's values scatter about the glass's. Springs hindered gas molecules from forming while it was hot, and where there is Si they also hinder any O from bonding to C or H. The density is an input. So fast a quench leaves far more dangling bonds than a real film has, and the composition may really crystallise or unmix. VASP then calculated the cells in r²SCAN+rVV10 at one k-point, without spin. A learned potential proposes how the ions follow a strain or a field, and directions in which it slides are pinned. That can leave one cell's modulus a fifth too high. The moduli are Voigt's averages, an upper bound. Neighbours are counted within 0.4 Å of the sum of their covalent radii but not across four-membered rings, and their means are over the atoms other than hydrogen. The mean bond length averages each kind of bond's median, and leaves out bonds to hydrogen. The formation energy is from the elements' crystals and molecules, with no correction. The electrons' responses are plain r²SCAN's. The spectrum is of independent electrons on a finer mesh, with the empty bands raised by HSE06's shift. The index is at 633 nm, from ε∞ in a finite field, with that spectrum's dispersion.", "check_against_measurements": {"summary": "Against measurements on deposited films, at their measured densities, this method's mean error, and its root-mean-square error in a change, were: Young's modulus 15% high and 31% (9 cases, and 4 with no value); index 31% high and 76% (10 cases, and 7 with no value); dielectric constant κ 4% low and 23% (13 cases, and 1 with no value). Over amorphous materials of all sorts, they were 1% high and 2% for 50 bond lengths, and 1% high and 13% for 53 coordination numbers. The index did no better than predicting no change. No formation energy or thermal conductivity was compared.", "properties": {"Young's modulus": {"bar": "missed, with an error in a change of 31%, against a bar of 22% and 143% for predicting no change", "least_change_taken_as_resolved": "37%"}, "dielectric constant κ": {"bar": "missed, with an error in a change of 23%, against a bar of 15% and 40% for predicting no change", "least_change_taken_as_resolved": "27%"}, "mean bond length": {"bar": "missed, with an error in a change of 2.7% among films, against a bar of 2% and 22% for predicting no change", "least_change_taken_as_resolved": "4%"}, "mean coordination number": {"bar": "missed, with an error in a change of 13% (15% among films), against a bar of 10% and 69% for predicting no change", "least_change_taken_as_resolved": "17%"}}, "failed": {"refractive index": "an error in a change of 76%, against a bar of 3.5% and 18% for predicting no change"}}, "atoms_in_the_cell": {"H": 22, "Si": 94}, "density_g_per_cm3": 2.246, "youngs_modulus_gpa": 100.829, "mean_coordination": 4.0, "mean_bond_length_angstrom": 2.338, "formation_energy_ev_per_atom": 0.246, "pressure_gpa": 2.45, "bulk_modulus_gpa": 73.531, "shear_modulus_gpa": 39.651, "failures": [], "structure_from_the_learned_potential": {"cubic_cell_side_angstrom": 12.532, "positions_angstrom": {"H": [[4.161, 0.91, 11.914], [6.179, 12.133, 5.427], [4.726, 1.026, 4.825], [7.571, 8.992, 10.51], [7.301, 10.651, 7.952], [8.946, 2.358, 10.97], [3.336, 2.172, 5.202], [4.405, 7.134, 1.31], [11.262, 1.753, 11.594], [6.648, 0.952, 3.488], [5.155, 1.414, 6.945], [9.226, 7.267, 10.396], [8.066, 0.654, 10.972], [11.923, 12.094, 11.05], [4.802, 12.487, 10.264], [1.72, 7.08, 10.309], [4.447, 1.885, 9.443], [2.15, 7.023, 0.044], [6.011, 8.659, 2.261], [3.962, 8.606, 3.071], [3.521, 5.358, 1.108], [4.49, 6.268, 11.626]], "Si": [[9.785, 5.067, 7.699], [3.669, 8.075, 5.713], [12.476, 10.54, 6.319], [1.242, 10.149, 11.846], [2.04, 2.872, 5.372], [10.186, 2.931, 1.194], [3.99, 5.813, 4.912], [6.774, 6.629, 8.768], [0.179, 5.5, 3.755], [5.708, 11.859, 2.561], [11.036, 7.729, 0.326], [0.515, 0.217, 1.809], [6.586, 3.847, 2.364], [9.606, 0.441, 8.349], [4.186, 0.823, 3.461], [1.504, 10.542, 9.574], [0.261, 7.235, 5.254], [6.78, 2.949, 9.19], [7.611, 2.098, 3.48], [8.07, 10.051, 0.493], [4.642, 2.621, 2.045], [8.155, 4.816, 9.29], [9.93, 7.382, 7.145], [8.991, 12.217, 0.859], [11.465, 3.765, 8.659], [5.552, 9.408, 6.145], [5.996, 10.681, 11.891], [3.161, 9.3, 2.03], [5.208, 1.76, 12.527], [9.558, 1.196, 2.589], [2.575, 12.171, 8.208], [4.028, 5.19, 10.702], [0.59, 0.157, 7.041], [1.592, 9.13, 5.222], [5.931, 11.71, 9.658], [4.628, 10.815, 7.892], [8.983, 4.516, 5.662], [2.157, 12.094, 0.202], [12.069, 6.01, 1.518], [4.558, 8.852, 11.158], [10.829, 10.282, 4.578], [10.96, 1.662, 4.471], [5.78, 7.248, 1.844], [10.133, 4.946, 2.388], [1.502, 10.265, 3.245], [10.63, 7.972, 4.946], [12.051, 9.992, 8.533], [1.735, 5.6, 10.552], [7.823, 2.525, 5.723], [4.603, 5.928, 8.576], [0.621, 1.141, 4.993], [8.811, 11.135, 5.377], [2.503, 3.378, 7.578], [7.641, 0.825, 9.555], [1.998, 12.519, 3.573], [11.898, 10.773, 2.46], [10.665, 6.947, 10.661], [6.636, 7.852, 10.721], [11.643, 9.926, 0.263], [7.271, 6.755, 0.153], [2.98, 4.116, 1.722], [7.419, 7.907, 6.893], [1.913, 1.426, 11.292], [3.046, 7.485, 7.856], [4.423, 4.468, 6.837], [6.567, 10.942, 4.62], [10.969, 4.644, 10.787], [2.997, 1.697, 9.186], [11.686, 1.416, 8.565], [8.908, 7.981, 1.231], [7.198, 4.452, 0.118], [7.693, 6.387, 4.989], [9.808, 10.849, 11.631], [9.336, 0.79, 6.058], [2.685, 8.41, 0.0], [5.626, 3.543, 11.149], [10.904, 4.038, 4.397], [10.004, 10.838, 9.187], [5.935, 5.751, 3.622], [12.232, 0.992, 10.759], [9.154, 3.607, 11.732], [1.473, 3.054, 0.373], [4.198, 11.082, 1.002], [0.292, 4.837, 12.173], [5.912, 2.698, 7.04], [2.272, 4.616, 3.862], [6.743, 0.121, 0.599], [0.979, 4.756, 8.513], [8.559, 9.992, 7.474], [9.222, 6.973, 3.331], [0.824, 6.774, 7.493], [3.426, 9.307, 9.185], [11.632, 7.781, 8.7], [12.357, 2.41, 1.838]]}}, "structure_relaxed_by_dft": {"cubic_cell_side_angstrom": 12.532, "positions_angstrom": {"H": [[4.135, 0.926, 11.975], [6.211, 12.205, 5.41], [4.777, 1.018, 4.846], [7.575, 8.999, 10.504], [7.262, 10.611, 8.031], [9.004, 2.301, 10.966], [3.362, 2.186, 5.165], [4.424, 7.173, 1.245], [11.325, 1.747, 11.678], [6.585, 0.982, 3.486], [5.14, 1.398, 6.953], [9.202, 7.314, 10.421], [8.022, 0.657, 10.992], [11.975, 12.082, 11.046], [4.78, 0.003, 10.299], [1.751, 7.07, 10.268], [4.462, 1.922, 9.445], [2.089, 6.969, 12.498], [6.064, 8.676, 2.237], [3.903, 8.462, 3.063], [3.628, 5.358, 1.101], [4.512, 6.328, 11.583]], "Si": [[9.788, 5.063, 7.689], [3.657, 8.086, 5.721], [12.486, 10.535, 6.326], [1.205, 10.124, 11.842], [2.039, 2.862, 5.318], [10.241, 2.916, 1.271], [3.996, 5.839, 4.902], [6.714, 6.671, 8.739], [0.178, 5.476, 3.736], [5.687, 11.823, 2.538], [11.046, 7.715, 0.331], [0.56, 0.253, 1.808], [6.593, 3.853, 2.349], [9.597, 0.448, 8.364], [4.209, 0.824, 3.488], [1.485, 10.562, 9.588], [0.254, 7.204, 5.261], [6.783, 2.985, 9.173], [7.587, 2.09, 3.473], [8.113, 10.042, 0.448], [4.633, 2.632, 2.065], [8.124, 4.88, 9.274], [9.917, 7.374, 7.141], [8.997, 12.239, 0.827], [11.467, 3.758, 8.683], [5.52, 9.466, 6.102], [6.075, 10.729, 11.862], [3.089, 9.179, 2.041], [5.209, 1.779, 0.01], [9.543, 1.181, 2.617], [2.57, 12.202, 8.239], [4.031, 5.2, 10.716], [0.603, 0.163, 7.043], [1.574, 9.112, 5.227], [5.887, 11.762, 9.639], [4.585, 10.856, 7.864], [8.98, 4.518, 5.649], [2.169, 12.061, 0.176], [12.1, 6.009, 1.513], [4.518, 8.863, 11.18], [10.836, 10.3, 4.575], [10.952, 1.629, 4.499], [5.793, 7.267, 1.814], [10.177, 4.953, 2.428], [1.505, 10.251, 3.255], [10.634, 7.984, 4.941], [12.048, 9.972, 8.528], [1.738, 5.589, 10.545], [7.808, 2.521, 5.723], [4.56, 5.918, 8.568], [0.619, 1.12, 4.977], [8.801, 11.134, 5.379], [2.499, 3.368, 7.536], [7.631, 0.857, 9.566], [2.037, 12.493, 3.581], [11.916, 10.798, 2.445], [10.63, 6.926, 10.673], [6.619, 7.869, 10.731], [11.623, 9.918, 0.266], [7.287, 6.73, 0.132], [2.996, 4.148, 1.701], [7.387, 7.921, 6.871], [1.954, 1.43, 11.299], [3.014, 7.493, 7.872], [4.42, 4.478, 6.812], [6.562, 10.988, 4.605], [10.939, 4.618, 10.808], [3.013, 1.737, 9.183], [11.69, 1.41, 8.599], [8.917, 7.963, 1.217], [7.237, 4.423, 0.092], [7.684, 6.39, 4.974], [9.814, 10.886, 11.605], [9.328, 0.782, 6.071], [2.617, 8.36, 12.52], [5.623, 3.546, 11.142], [10.943, 4.007, 4.449], [10.012, 10.839, 9.168], [5.934, 5.761, 3.593], [12.259, 0.993, 10.793], [9.213, 3.487, 11.822], [1.48, 3.06, 0.375], [4.16, 10.966, 1.033], [0.284, 4.826, 12.161], [5.89, 2.696, 7.023], [2.284, 4.637, 3.847], [6.739, 0.135, 0.605], [0.991, 4.735, 8.507], [8.527, 10.003, 7.492], [9.232, 6.965, 3.324], [0.798, 6.756, 7.502], [3.407, 9.34, 9.178], [11.607, 7.762, 8.709], [12.44, 2.467, 1.962]]}}, "run_times": ["melt and quenches on learned NEPs in LAMMPS, and an anneal on PET-MAD-S 1.6, 6 runs (115 to 116 atoms): 5,440 to 5,522 s each on 4 vCPUs (AMD EPYC).", "r²SCAN+rVV10 relaxation in VASP, 6 runs (115 to 116 atoms): 159 to 945 s each on 16 vCPUs (AMD EPYC, Intel Xeon).", "r²SCAN response to a field in VASP, 2 runs (115 to 116 atoms): 897 to 1,106 s each on 16 vCPUs (AMD EPYC).", "r²SCAN+rVV10 force constants in VASP, 2 runs (115 to 116 atoms): 339 to 343 s each on 16 vCPUs (AMD EPYC).", "r²SCAN+rVV10 elastic constants in VASP, 6 runs (115 to 116 atoms): 503 to 673 s each on 16 vCPUs (AMD EPYC, Intel Xeon).", "HSE06 levels in VASP, 4 runs (115 to 116 atoms): 74 to 367 s each on 16 vCPUs (AMD EPYC).", "r²SCAN optical spectrum in VASP, 4 runs (115 to 116 atoms): 205 to 349 s each on 16 vCPUs (AMD EPYC).", "r²SCAN response to a field in VASP, with no result, 2 runs: 36 to 47 s each on 16 vCPUs (AMD EPYC)."]}